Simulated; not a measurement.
{"formula": "BaPdCl4", "space_group": "Pbcn", "property": "spin–orbit splittings at the band edges", "method": {"name": "r²SCAN with spin–orbit coupling", "program": "dft", "known_error": "In our tests on 11 semiconductors with no atom heavier than tellurium, r²SCAN's split-off energies were typically 5% under the measured ones (in Carrier and Wei, arXiv:cond-mat/0403409), while its gaps are usually too narrow, and its spin splittings have had only one test against measurement (Sakano et al., arXiv:1205.3005)."}, "notes": ["The bands, and so the gap, were made self-consistent with spin–orbit coupling, with no atom moved.", "The crystal has an inversion, which with time reversal keeps every level twofold, so no band's spins are split.", "The remaining notes are on the crystal's structure and ground state.", "In our tests on compounds of Rh, Ir, Pd, Pt or Au with oxygen or a halogen, the gap in r²SCAN+rVV10 was typically 30 to 50% narrower than HSE06's, which may itself be too wide."], "values": {"r²SCAN_gap_without_the_coupling_eV": 1.49, "r²SCAN_gap_with_the_coupling_eV": 1.45, "valence_top_at": "Γ", "conduction_bottom_at": "Γ", "valence_spin_splitting_meV": 0, "valence_spin_splitting_coefficient_α_eV_Å": 0, "conduction_spin_splitting_meV": 0, "conduction_spin_splitting_coefficient_α_eV_Å": 0}, "structure": {"cell": {"a": 6.849, "b": 12.544, "c": 7.408}, "sites": [["Ba", "4c", 0, 0.352, 0.25], ["Pd", "4a", 0, 0, 0], ["Cl", "8d", 0.1094, 0.1734, 0.5318], ["Cl", "8d", 0.2057, 0.4361, 0.6085]], "relaxed_in": "r²SCAN+rVV10", "starting_structure": "a measured one from the Crystallography Open Database"}, "ground_state": {"method": "r²SCAN+rVV10", "program": "dft", "energy_above_hull_meV_per_atom": 16, "magnetic_order": "none"}, "notes_on_the_results": {"notes": ["Without the coupling, neither edge is a threefold level that lies clear of the other bands, so no split-off energy is given."]}, "run_times": {"this_property": ["r²SCAN single point (24 atoms, 18 k-points): 16 s on 4 vCPUs (AMD EPYC).", "r²SCAN single point (24 atoms, 72 k-points): 14 s on 16 vCPUs (AMD EPYC).", "r²SCAN single point with band energies (24 atoms, 18 k-points, bands at 54 k-points): 26 s on 16 vCPUs (AMD EPYC).", "r²SCAN single point with band energies (24 atoms, 18 k-points, bands at 9 k-points): 28 s on 4 vCPUs (AMD EPYC).", "r²SCAN+SOC single point with band energies (24 atoms, 18 k-points, with a search for the band edges over many further k-points): 45 s on 16 vCPUs (AMD EPYC).", "Together these used 26 vCPU-minutes."]}}